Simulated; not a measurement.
{"formula": "GdPtSn", "space_group": "P-62m", "property": "orbital make-up of the electronic states", "method": {"name": "r²SCAN, with Löwdin's projections of the states", "program": "our DFT code", "known_error": "In our tests on 61 crystals, our DFT code and VASP agreed within 0.05 eV on a centre and 1 point on a share nine times in ten, but another choice of orbitals often changes a share by 10 to 60% of itself, and typically moves a centre by 0.1 eV, or by 0.3 for an early metal's d and 0.7 for a metal's p."}, "notes": ["Our DFT code projects the states on free atoms' orbitals, made orthogonal by Löwdin's method, and our own script averages over energy, so counts and shares are approximate.", "A shell's centre is the mean energy of the middle 80% of its filled states, over all its element's atoms, and its marks are the means around their 10% and 90% points. Its count includes its share of the bonds, so a formally empty shell has one too.", "r²SCAN puts Gd's filled 4f states about 3 eV too high, and its empty ones too low.", "Energies are from the Fermi level, and states are counted down to −12 eV, or −17 for Gd 5d, Sn 5s and Sn 5p. A shell may have gaps between its marks, so its centre is a mean and needn't be a level. Weight in a distant band can pull a mark far out, and the centre too.", "Densities of states are of both spins, and are converged to about 5%, except beside narrow peaks and in dips. Those at the Fermi level are averaged over about 0.1 eV, so beside a steep edge they take in its tail.", "The rest of the states lies in shells that aren't named, such as most elements' outer s, or in no orbital, as between the atoms. Most metals' empty p shells aren't projected on, so their neighbours' counts and shares take in part of that weight.", "The d shell of Gd is wide enough to take in part of the neighbours' states, so its weight in the filled states and at the Fermi level can be too high.", "These states are calculated without spin–orbit coupling, which would split Gd 4f, Pt 5d and Sn 5p.", "The remaining notes are on the crystal's structure and ground state.", "r²SCAN can choose the wrong magnetic order in a metal."], "caution": "The crystal's structure or ground state is in some doubt; see the notes after the results.", "values": {"filled_shells": {"Gd 5d": {"electrons_per_atom": 2.1, "centre_eV": -2.94, "lower_mark_eV": -6.8, "upper_mark_eV": -0.5}, "Gd 4f": {"electrons_per_atom": 7.1, "centre_eV": -5.5, "lower_mark_eV": -5.6, "upper_mark_eV": -5.4}, "Pt 5d": {"electrons_per_atom": 9.0, "centre_eV": -3.76, "lower_mark_eV": -5.0, "upper_mark_eV": -2.4}, "Sn 5s": {"electrons_per_atom": 1.3, "centre_eV": -8.04, "lower_mark_eV": -10.0, "upper_mark_eV": -3.1}, "Sn 5p": {"electrons_per_atom": 2.8, "centre_eV": -3.25, "lower_mark_eV": -6.1, "upper_mark_eV": -0.8}}, "states_at_the_fermi_level_per_eV_per_atom": 0.29, "mean_states_per_eV_per_atom_in_ranges_from_the_fermi_level": {"−1.5 to 0 eV": 0.47, "−0.3 to 0 eV": 0.28, "0 to 0.3 eV": 0.28, "0 to 1.5 eV": 0.69}, "shares_at_the_fermi_level_percent": {"Gd 5d": 42, "Sn 5p": 18, "Pt 5d": 16, "Sn 5s": 3, "Gd 4f": 2, "the rest": 18}, "states_at_the_fermi_level_per_eV_per_atom_of_its_element": {"Gd 5d": 0.36, "Gd 4f": 0.02, "Pt 5d": 0.13, "Sn 5s": 0.026, "Sn 5p": 0.16}}, "structure": {"cell": {"a": 7.51, "c": 4.057}, "sites": [["Gd", "3f", 0.4072, 0, 0], ["Pt", "1a", 0, 0, 0], ["Pt", "2d", "1/3", "2/3", 0.5], ["Sn", "3g", 0.7431, 0, 0.5]], "relaxed_in": "r²SCAN", "starting_structure": "a calculated one from the Materials Project"}, "ground_state": {"method": "r²SCAN", "program": "our DFT code", "energy_above_hull_meV_per_atom": 0, "magnetic_order": "ferromagnetic", "kind_of_order_is_decided_in_this_method": false}, "notes_on_the_results": {"notes": ["Within 1.5 eV of the Fermi level the density of states, per eV and atom and averaged over about 0.1 eV, is highest (3.79) at the upper end of that range. Within 1.5 eV of the Fermi level it is lowest (0.27) at −0.10 eV.", "The remaining notes are on the crystal's structure and ground state.", "The magnetic order is undecided, since the lowest states are too close to rank with confidence."]}, "run_times": {"this_property": ["Our DFT code, r²SCAN single point with density of states (9 atoms, 324 k-points, 1,600-point k-mesh for the density of states, spin-polarised): 89 s on 16 vCPUs (AMD EPYC)."]}}